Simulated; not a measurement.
{"formula": "ZnFeRhO4", "space_group": "Imma", "property": "electric field gradients and quadrupole couplings", "method": {"name": "r²SCAN+U (U = 2.5 eV on Fe)", "program": "dft", "known_error": "In our tests on 74 crystals, none a known magnet or with a U, 83 quadrupole couplings lay typically 10% from the measured ones, but small ones can be far off, and in four salts with nearly degenerate d orbitals Fe's Mössbauer splittings were mostly 1.6 to 3 times too large."}, "notes": ["The gradients are for atoms at rest. Vzz is the tensor's principal value of largest size. A coupling is the size of eQVzz/h, for the isotope's tabulated quadrupole moment Q (Stone, IAEA, INDC(NDS)-0833, 2021). A site's number counts its element's sites in the structure's order.", "The remaining notes are on the crystal's structure and ground state.", "In our tests on oxides, the gap in r²SCAN with a U missed measured ones by 0.5 eV on average, and was about as often too wide as too narrow.", "r²SCAN+U can choose the wrong magnetic order, or give one to a crystal that really has none."], "caution": "Some of these results are doubtful; see the notes after them.", "structure": {"cell": {"a": 5.958, "b": 6.068, "c": 8.411}, "sites": [["Zn", "4e", 0, 0.25, 0.6312], ["Fe", "4c", 0.25, 0.25, 0.25], ["Rh", "4a", 0, 0, 0], ["O", "8h", 0, 0.0227, 0.2439], ["O", "8i", 0.2309, 0.25, 0.0084]], "relaxed_in": "r²SCAN+U (U = 2.5 eV on Fe)", "starting_structure": "a calculated one, made by putting other elements into a structure from the Materials Project or the Crystallography Open Database and relaxing it with the learned potential PET-OMat"}, "values": {"sites": {"Zn": {"Vzz_1e21_V_per_m2": -1.19, "asymmetry": 0.45, "Vzz_axis": "along b", "isotope": "67Zn", "quadrupole_coupling_size_MHz": 3.5, "highest_NQR_line_MHz": 1.01}, "Fe": {"Vzz_1e21_V_per_m2": 0.91, "asymmetry": 0.73}, "Rh": {"Vzz_1e21_V_per_m2": -1.75, "asymmetry": 0.4}, "O1": {"Vzz_1e21_V_per_m2": 4.64, "asymmetry": 0.86, "isotope": "17O", "quadrupole_coupling_size_MHz": 2.87, "highest_NQR_line_MHz": 0.777}, "O2": {"Vzz_1e21_V_per_m2": -5.15, "asymmetry": 0.01, "isotope": "17O", "quadrupole_coupling_size_MHz": 3.19, "highest_NQR_line_MHz": 0.956}}}, "ground_state": {"method": "r²SCAN+U", "program": "dft", "energy_above_hull_meV_per_atom": 0, "magnetic_order": "antiferromagnetic"}, "notes_on_the_results": {"notes": ["The gradients are those of the magnetic state, whose order, uneven filling of the orbitals or slight distortion can give a site a gradient or an asymmetry that the structure's symmetry forbids. Where it makes a site's atoms differ, the largest is given. Vzz runs from −1.75 to −1.70 at Rh. An NQR line leaves out the hyperfine field of that order, which would split it.", "Where the asymmetry is near 1, Vzz's sign and axis say little."]}, "run_times": {"this_property": ["r²SCAN+U single point with electric field gradients (28 atoms, 160 k-points, spin-polarised): 64 s on 16 vCPUs (AMD EPYC)."]}}